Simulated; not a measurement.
{"formula": "Zr4InSnN2", "space_group": "P-6m2", "property": "optical response and colour of a metal", "method": {"name": "r²SCAN", "program": "dft", "known_error": "In our tests on 21 metals, its reflectance near 633 nm missed the measured one by 4 percentage points in the median, but by 19 to 28 in copper, TiN and AuAl₂, and in an earlier test by 38 in VN."}, "notes": ["The spectrum is that of independent particles, without local fields or spin–orbit coupling. The free electrons' damping isn't calculated, but taken as 0.1 eV. The transitions between bands are smeared by 0.1 eV, and their lifetimes, which would smooth peaks and dips, are left out.", "A reflectance is a flat surface's at normal incidence, and the colour is that of its mirror reflection in daylight. They and ε are means over polarisations. The film is free-standing and has that mean ε, and the sunlight is AM1.5G. The sphere is far smaller than the wavelength, and a value for a range is a mean over photon energy.", "The lowest plasmon is taken as the first energy at which ε₁ rises through zero with an ε₂ under 2, or under 5 if that zero is sharp. The strongest peak of energy loss can lie far higher. Over 8 eV ε₁ often grazes zero, so the plasmon can be many eV wide, and another zero could have counted. Its energy hasn't been tested against measurement."], "values": {"unscreened_plasma_energy_of_free_electrons_eV": 4.22, "least_unscreened_plasma_energy_over_polarisations_eV": 2.6, "polarisation_of_plasmon_and_onset": "across c", "lowest_plasmon_eV": 14.5, "interband_onset_eV": null, "reflectance_percent": {"450 nm": 55, "550 nm": 53, "633 nm": 53, "650 nm": 53}, "permittivity_at_633_nm": {"ε1": 2.2, "ε2": 21}, "interband_ε2": {"0.5 eV": 60, "0.75 eV": 44, "1 eV": 34, "1.25 eV": 23, "1.5 eV": 19, "2 eV": 21, "3 eV": 13, "5 eV": 8.6}, "colour_CIELAB": {"L*": 78, "a*": 0, "b*": -1, "C*": 1}, "sunlight_absorbed_by_an_opaque_piece_percent": 42, "daylight_through_a_10_nm_film_percent": 22, "width_of_hyperbolic_range_eV": 0.0, "absorption_of_a_small_sphere_in_water_um2_per_um3": {"400 to 700 nm": 15, "700 to 1350 nm": 5.8}, "mean_interband_ε2_from_800_to_2500_nm": 34}, "structure": {"cell": {"a": 3.297, "c": 14.766}, "sites": [["Zr", "2g", 0, 0, 0.3379], ["Zr", "2h", "1/3", "2/3", 0.1679], ["In", "1a", 0, 0, 0], ["Sn", "1d", "1/3", "2/3", 0.5], ["N", "2i", "2/3", "1/3", 0.2508]], "relaxed_in": "r²SCAN", "starting_structure": "a calculated one from the Open Quantum Materials Database"}, "ground_state": {"method": "r²SCAN", "program": "dft", "energy_above_hull_meV_per_atom": 43, "magnetic_order": "none"}, "notes_on_the_results": {"notes": ["The free electrons' plasma energy is 4.22 eV (4.8 across c and 2.6 along c). The plasmon is given for light polarised across c, where the crystal conducts best. That polarisation's ε₁ first rises through zero at 1.56 eV, but with an ε₂ of 19 that is too damped to count as a plasmon. The lowest zero that is sharp, or has little loss, is the plasmon at 14.50 eV.", "For light polarised across c, the ε₂ of the transitions between bands is already over 1 at 0.3 eV, the lowest energy that is looked at, so no onset is given. A clear window, in which it stays under 1 just above the plasmon, is looked for only where the plasmon lies under 5 eV.", "At 633 nm, depending on the polarisation, it reflects 56% across c and 48% along c, a contrast of 8 points.", "The absorption of a small sphere of it in water has no strong, clear peak between 0.5 and 5 eV, but rises to 54 μm² per μm³ by 5 eV. The sphere's plasmon needs ε₁ near −3.5 and a small ε₂.", "From 4.20 eV to 5.09 eV, ε₁ is negative for one polarisation and positive for another, and that is the widest of several such stretches. But to count as hyperbolic it has to be larger in size than ε₂ in both, and no such range is 0.05 eV wide. Within that stretch it comes nearest at 4.84 eV, where ε is −1.3 + 7.5i across c and 4.3 + 7.5i along c."]}, "run_times": {"this_property": ["r²SCAN single point with independent-particle optics (8 atoms, 507 k-points, 106 bands, k·p interpolation between the k-points): 66 s on 4 vCPUs (AMD EPYC)."]}}